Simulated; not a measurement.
{"formula": "CdSe", "space_group": "F-43m", "property": "large polarons", "method": {"name": "r²SCAN+rVV10, by Fröhlich's model and Feynman's solution of it, from the band masses, the Born charges and the vibrations at Γ, with the response to a field in r²SCAN", "program": "dft", "known_error": "In our tests on six simple semiconductors and halides, the electrons' coupling lay within 20% of the value that follows from measurements in five (listed by Devreese, arXiv:cond-mat/0004497) and was half of it in CuCl (whose measured phonon we took from memory), and holes, edges of d or f bands and compounds of Pb, Bi or Po weren't tested."}, "notes": ["Spin–orbit coupling is left out. Where the edge is made of the p, d or f levels of Se, it can change a mass severalfold, and the other values change with the mass.", "Masses are in electron masses, at the polar phonons' energy from each band edge, and α is the Fröhlich coupling. The model leaves out short-range forces, which can trap a carrier whatever its α."], "caution": "Some of these results are doubtful; see the notes after them.", "structure": {"cell": {"a": 6.102}, "sites": [["Cd", "4a", 0, 0, 0], ["Se", "4c", 0.25, 0.25, 0.25]], "relaxed_in": "r²SCAN+rVV10", "starting_structure": "a calculated one from the Materials Project"}, "values": {"electron_frohlich_coupling": 0.363, "electron_polaron_binding_meV": 9.3, "electron_polaron_mass_m_e": 0.098, "hole_frohlich_coupling": 0.971, "hole_polaron_binding_meV": 25, "hole_polaron_mass_m_e": 0.94, "mean_longitudinal_polar_phonon_meV": 26}, "ground_state": {"method": "r²SCAN+rVV10", "program": "dft", "energy_above_hull_meV_per_atom": 0, "magnetic_order": "none"}, "notes_on_the_results": {"notes": ["ε∞ is 6.53 and ε₀ is 9.87, and 1/ε∞ − 1/ε₀, as a mean over directions, is 0.0518. The longitudinal polar modes that screen most lie at about 26 meV.", "Electrons, at Γ: the conductivity mass is 0.092, and α uses ⟨√m⟩² = 0.092. Summed over the polar modes, α is 0.36, and with a mean phonon of 26 meV the length √(ħ/2mω) is 40.2 Å. The polaron is bound by 9.3 meV, and its mass is 0.098.", "Holes, at Γ: the conductivity mass is 0.78, and α uses ⟨√m⟩² = 0.66, over 3 bands. Summed over the polar modes, α is 0.97, and with a mean phonon of 26 meV the length √(ħ/2mω) is 15.0 Å. The polaron is bound by 25.1 meV, and its mass is 0.94. By direction and band, the masses run from about 0.085 to 2.6 or more, so one mass stands for them only roughly.", "With so narrow a calculated gap, ε∞ and a light band's mass can be far off, and the polarons' values with them.", "The remaining notes are on the crystal's structure and ground state.", "At its size, the gap in r²SCAN+rVV10 is typically 20 to 40% too narrow, by our tests, and can be under half the real one."]}, "run_times": {"this_property": ["r²SCAN+rVV10 finite-difference Γ-point phonons with their ground state (2 atoms, 7×7×7 k-mesh): 15 s on 4 vCPUs (Intel Xeon 6975P-C).", "r²SCAN DFPT permittivity and Born charges with their ground state (2 atoms, 7×7×7 k-mesh, 10×10×10 k-mesh for the field's response in a reduced basis): 47 s on 4 vCPUs (AMD EPYC).", "r²SCAN+rVV10 single point with band energies (2 atoms, 6×6×6 k-mesh, bands at 49 k-points): 3 s on 4 vCPUs (AMD EPYC).", "Together these used 4.3 vCPU-minutes."]}}